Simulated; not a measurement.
{"formula": "CaTiO(PO4)", "space_group": "C2/c", "property": "refractive index and optical absorption", "method": {"name": "r²SCAN+U by independent particles, moved to HSE06's gap, without excitons, local fields, phonons or spin–orbit coupling", "program": "dft", "known_error": "We have no test on magnets, and in our tests on 54 other crystals with direct gaps over 1.2 eV, it missed the refractive index measured below the gap by 3% on average."}, "notes": ["In a magnet one shift for all transitions is crude, and those within an ion's own shell, which colour many such crystals, are missing.", "The onsets share the error of HSE06's gap. In our tests on seven magnetic oxides of Ti or V, HSE06's gap was 0.9 to 2.2 eV wider than the measured one.", "The remaining notes are on the crystal's structure and ground state.", "r²SCAN+U can choose the wrong magnetic order, or give one to a crystal that really has none.", "A U can give moments to a compound with one d electron that really has none, as it does the metal SrVO₃, and VO₂, whose ions really pair."], "caution": "The crystal's structure or ground state is in some doubt; see the notes after the results.", "values": {"refractive_index_at_long_wavelengths": 1.8, "electronic_permittivity": 3.24, "refractive_index_at_589_nm": 1.83, "refractive_index_at_589_nm_by_polarisation": {"perpendicular to the bc plane": 1.74, "along b": 1.81, "along c": 1.93}, "birefringence_at_long_wavelengths": 0.162, "birefringence_at_589_nm": 0.181, "abbe_number": 41, "onset_of_direct_absorption_at_1_per_μm_eV": 4.81, "onset_above_band_gap_eV": 1.83, "onset_of_direct_absorption_at_10_per_μm_eV": 5.74, "direct_absorption_at_589_nm_per_μm": 0, "efficiency_of_an_ideal_solar_cell_0.5_μm_thick_by_direct_absorption_percent": 1.0}, "structure": {"cell": {"a": 6.624, "b": 8.836, "c": 6.95, "beta": 112.17}, "sites": [["Ca", "4e", 0, 0.3327, 0.25], ["Ti", "4a", 0, 0, 0], ["P", "4e", 0, 0.678, 0.25], ["O", "4e", 0, 0.0814, 0.25], ["O", "8f", 0.1108, 0.2215, 0.6357], ["O", "8f", 0.1644, 0.4269, 0.9115]], "relaxed_in": "r²SCAN+U (U = 1.4 eV on Ti)", "starting_structure": "a calculated one from the Alexandria database"}, "ground_state": {"method": "r²SCAN+U", "program": "dft", "energy_above_hull_meV_per_atom": 2, "magnetic_order": "antiferromagnetic", "kind_of_order_is_decided_in_this_method": false}, "notes_on_the_results": {"notes": ["Every transition is moved up by 0.98 eV, which makes the least direct gap 2.99 eV, as in HSE06. That is also its band gap, to within 0.02 eV.", "The transition across r²SCAN+U's least direct gap is forbidden or nearly so: its Kane energy 2|p|²/m is under 0.01 eV. The first transition at that point whose mean Kane energy is 1 eV or more lies 2.67 eV higher.", "Direct absorption that is under 1 per μm, but can still matter in a thick piece, begins at the least direct gap of 2.99 eV.", "Some polarisation reaches 1 per μm at 3.26 eV, and each has done so by 4.80 eV. But they don't all reach it at once until 5.81 eV.", "Up to 10 eV, the mean ε₂, smoothed by 0.1 eV, has peaks of 2.6 at 6.5 eV and 2.4 at 7.2 eV.", "Sunlight (AM1.5G) offers 2.0 mA/cm² above the band gap of 2.98 eV, of which a film 500 nm thick on a mirror, with no reflection at its front, absorbs 0.4. With only the radiative loss of a perfect absorber with that gap, a film's efficiency would be 1.0%.", "The remaining notes are on the crystal's structure and ground state.", "The magnetic order is undecided, since the lowest states are too close to rank with confidence.", "The gap depends on the order: in r²SCAN+U and on the same k-points, another state, with a net moment of 1.0 μB per formula unit, has a gap that is 0.15 eV narrower."]}, "run_times": {"this_property": ["HSE06 single point with band energies (32 atoms, 24 k-points, bands at 4 k-points, spin-polarised): 64 s on 16 vCPUs (AMD EPYC).", "r²SCAN+U single point with independent-particle optics (32 atoms, 120 k-points, 60-point k-mesh for the optics, 240 bands, k·p interpolation between the k-points, spin-polarised): 92 s on 16 vCPUs (AMD EPYC).", "r²SCAN+U single point with independent-particle optics (32 atoms, 120 k-points, 1 k-point for the optics, 84 empty bands, spin-polarised): 49 s on 16 vCPUs (AMD EPYC).", "Together these used 55 vCPU-minutes."]}}